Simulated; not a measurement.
{"material": "amorphous SiO₂/largely crystalline HfO₂ with an oxide layer of Be, at 3.6×10¹⁴ cations/cm²", "family": "thinner and thicker dipole layers between amorphous silica and largely crystalline hafnia", "design": {"dopant": "Be", "codopant": null, "share": 50, "cations": 4}, "added_cations_1e14_per_cm2": {"Be": 3.63}, "method": "Learned potentials made this structure. NEP89 quenched the two films, and PET-MAD relaxed them, and then, with every mass set to 25 u, melted the middle of the stack at 5000 K, held it at 3200 K for 4.5 ps, cooled it to 1400 K in 9 ps and then to 100 K, and relaxed it. r²SCAN at 500 eV (PAW, Γ point, dipole correction) then relaxed it for up to 12 steps, towards 0.12 eV/Å. Atoms tagged 0 stayed where the potentials put them, and those tagged 2 moved as one body. The undoped stacks' and crystalline oxides' values were calculated beforehand in the DFT code, with the same PAW files. A threshold shift is the vacuum step of a blank, which is the same stack with a layer of HfO₂, less this stack's. The blank's layer has as many cations as this one. What HSE06 adds to the blank is taken from a blank with eight. No cell was tested for whether bonds still join the silica to the hafnia.", "check_against_measurements": "At this dose the method failed its check. With La, Al and Y, mean shifts from the blank were 0.165 V off, where predicting no shift gives 0.166, though the three came out in the measured order. From the stack with no layer, which wasn't the check's zero, they were 0.05 V off. The measured values were interpolated or scaled from other doses, and the other elements and quantities are unchecked at this one. No measured shift was compared for Be.", "limits": "There is no silicon channel, gate metal or fixed charge, and the layer was put at the interface by hand. The potentials have no explicit long-range electrostatics. PET-MAD's energies favour large dipoles more than r²SCAN's do, so it probably exaggerates differences between layers. The slab's free faces can set its gap. The melt's height is fixed by an assumed volume for each oxide, which the added thickness mostly repeats.", "note": "This is one small glass. Its step scatters from glass to glass by 0.6 to 1.2 V, depending on the layer, so only the mean of many is a prediction. A state's shares are as the DFT code divides it among the atoms, and another division would give other shares.", "zero_of_the_shifts": "The blank only adds HfO₂ to HfO₂, which should shift nothing, yet its vacuum step lies 0.21 ± 0.05 V from that of the stack with no layer, for an unknown cause. So the zero of these shifts is unsure by about that much, and those from the blank were mostly more negative than the measured ones.", "threshold_shift_of_all_cells_V": {"mean": 0.007, "standard_error": 0.064, "cells": 128, "mean_from_the_stack_with_no_layer": 0.22}, "r2SCAN": {"vacuum_step_hafnia_less_silica_eV": -1.722, "slab_gap_eV": 3.821, "highest_filled_state_shares": {"Si": 0.07, "O": 0.93, "Hf": 0.0, "Be": 0.0}, "lowest_empty_state_shares": {"Si": 0.02, "O": 0.4, "Hf": 0.58, "Be": 0.0}, "threshold_shift_V": 0.135, "largest_force_left_eV_per_angstrom": 0.062, "dopants": {"Be": {"effective_coordination_number": 3.01, "oxygen_bond_angstrom": 1.572, "share_of_its_oxygens_on_Si": 0.42, "share_of_its_oxygens_on_Hf": 0.58}}, "Si_O_Si_bridges": 41, "oxygens_on_one_Si": 13, "O_O_bonds": 0}, "structure_from_the_learned_potentials": {"cell_angstrom": [10.5, 10.5, 27.0], "elements": "Si Si Si Si O Si O O O O O O O O Si O Si O O O O Si Si O Si O Si Si O Si O Si O O Si O O Si Si O Si O O O Si O Si O O O O O O O O Si O O O Si O O O O O O Si O O O Si O O O O Hf Hf Hf O O Hf O Hf O Hf O O Hf O O Hf Hf O O Hf Hf O O Hf Hf O O O O Hf O O Hf O Hf O O Hf O O O O O O O Hf O O O O Hf Hf O O O O O Hf Hf O O O O O O O O Hf Hf Be Be O O O Be Be O", "tags": "10110101010010101001100110010000001010010001110011011111001011010101111012222222211112211112212111111122111221212121221211121121221112221212222211111111", "positions_angstrom": [[4.698, 9.363, 13.404], [0.029, 0.477, 6.252], [5.081, 1.765, 14.02], [1.921, 2.408, 9.884], [0.359, 4.674, 5.612], [9.319, 1.922, 10.601], [9.82, 3.483, 7.635], [8.852, 2.07, 12.095], [0.684, 6.24, 7.822], [6.103, 9.078, 12.688], [0.181, 1.954, 5.6], [3.672, 9.9, 7.904], [7.485, 6.969, 13.395], [10.15, 7.222, 5.624], [4.359, 3.864, 9.536], [7.643, 7.976, 5.701], [10.248, 6.559, 9.161], [6.54, 6.491, 7.5], [8.519, 3.264, 5.332], [4.536, 10.457, 10.325], [0.947, 9.127, 12.39], [5.299, 6.483, 8.511], [2.772, 0.63, 7.302], [3.948, 2.883, 13.534], [7.482, 8.588, 13.393], [7.267, 3.893, 7.554], [9.726, 9.904, 8.773], [2.516, 2.833, 12.725], [4.418, 3.445, 8.003], [9.18, 8.419, 6.128], [9.658, 9.838, 5.452], [4.358, 3.107, 6.433], [4.987, 6.878, 5.421], [2.139, 1.494, 8.53], [0.998, 5.405, 11.869], [1.559, 10.446, 6.46], [3.542, 8.43, 12.693], [0.732, 6.16, 6.192], [6.57, 6.749, 5.911], [5.066, 7.988, 9.185], [3.713, 6.039, 6.084], [9.44, 8.628, 7.747], [3.912, 6.239, 7.688], [4.96, 2.729, 10.478], [4.025, 9.248, 9.413], [4.637, 6.125, 15.575], [8.556, 4.02, 8.509], [9.779, 0.637, 7.696], [4.333, 0.417, 13.43], [10.264, 5.076, 12.839], [2.232, 6.563, 5.691], [0.377, 2.4, 10.306], [5.178, 5.301, 9.653], [8.826, 9.228, 12.737], [8.414, 2.957, 9.712], [10.234, 8.905, 13.506], [7.074, 5.351, 5.261], [8.817, 5.601, 8.832], [2.176, 4.305, 12.113], [9.993, 3.36, 6.023], [0.479, 5.728, 10.381], [2.693, 1.833, 11.323], [3.708, 4.437, 5.736], [9.28, 0.286, 10.061], [3.584, 1.677, 6.344], [1.942, 6.739, 12.281], [7.146, 3.866, 5.929], [2.686, 3.821, 9.667], [2.668, 8.632, 10.233], [10.288, 8.169, 9.737], [2.179, 8.314, 11.743], [5.812, 2.971, 5.699], [3.996, 2.882, 17.983], [0.742, 6.637, 21.686], [7.745, 6.637, 21.679], [4.245, 0.018, 20.209], [5.994, 2.683, 21.309], [7.744, 0.02, 20.21], [5.994, 4.153, 19.916], [9.497, 6.682, 19.724], [9.494, 2.682, 21.316], [7.792, 6.752, 16.179], [7.795, 8.819, 16.688], [8.006, 10.493, 17.874], [0.976, 9.133, 16.398], [5.996, 6.681, 19.723], [9.495, 4.154, 19.925], [3.757, 4.393, 16.457], [2.636, 8.071, 17.522], [3.937, 5.683, 18.024], [8.895, 5.751, 14.137], [7.745, 5.268, 20.206], [7.74, 3.83, 21.736], [2.565, 10.455, 16.26], [0.745, 5.27, 20.212], [5.8, 2.146, 17.497], [0.682, 2.704, 17.555], [9.673, 2.119, 15.608], [0.775, 3.404, 15.392], [2.434, 1.53, 17.586], [2.27, 5.1, 15.088], [6.48, 1.97, 13.345], [2.491, 1.434, 19.726], [2.493, 9.406, 19.925], [9.505, 1.538, 17.571], [0.622, 0.127, 17.96], [1.95, 7.931, 15.127], [0.742, 0.02, 20.212], [5.996, 1.43, 19.726], [6.11, 6.121, 17.279], [2.491, 6.684, 19.728], [5.244, 1.6, 15.661], [4.244, 5.269, 20.208], [1.286, 2.494, 13.688], [4.246, 6.635, 21.682], [8.116, 3.774, 14.259], [9.493, 9.405, 19.92], [4.245, 3.828, 21.734], [4.376, 0.267, 18.042], [5.995, 9.402, 19.919], [4.091, 9.167, 16.806], [5.928, 8.235, 17.307], [5.76, 4.137, 16.722], [0.744, 1.388, 21.687], [9.925, 5.0, 15.852], [9.572, 6.162, 17.481], [2.494, 2.682, 21.312], [7.803, 5.358, 18.167], [7.743, 9.079, 21.737], [0.741, 9.08, 21.737], [0.965, 5.794, 18.063], [4.565, 8.705, 14.885], [3.15, 6.759, 14.34], [2.493, 7.933, 21.313], [4.245, 9.077, 21.736], [0.744, 3.83, 21.739], [10.056, 7.407, 14.096], [7.744, 1.387, 21.686], [7.438, 9.295, 14.89], [4.244, 1.386, 21.681], [2.494, 4.155, 19.923], [9.494, 1.433, 19.73], [5.995, 7.931, 21.309], [9.493, 7.931, 21.31], [4.344, 1.381, 10.768], [2.428, 6.625, 18.178], [2.586, 2.764, 15.99], [7.785, 2.592, 17.076], [10.492, 9.83, 14.836], [7.839, 2.61, 13.114], [8.345, 2.973, 15.574], [9.758, 8.155, 17.142]]}, "structure_after_r2SCAN": {"cell_angstrom": [10.5, 10.5, 27.0], "elements": "Si Si Si Si O Si O O O O O O O O Si O Si O O O O Si Si O Si O Si Si O Si O Si O O Si O O Si Si O Si O O O Si O Si O O O O O O O O Si O O O Si O O O O O O Si O O O Si O O O O Hf Hf Hf O O Hf O Hf O Hf O O Hf O O Hf Hf O O Hf Hf O O Hf Hf O O O O Hf O O Hf O Hf O O Hf O O O O O O O Hf O O O O Hf Hf O O O O O Hf Hf O O O O O O O O Hf Hf Be Be O O O Be Be O", "tags": "10110101010010101001100110010000001010010001110011011111001011010101111012222222211112211112212111111122111221212121221211121121221112221212222211111111", "positions_angstrom": [[4.855, 9.396, 13.043], [0.029, 0.477, 6.252], [5.239, 1.763, 13.797], [1.954, 2.441, 9.836], [0.359, 4.674, 5.612], [9.392, 1.944, 10.569], [9.82, 3.483, 7.635], [9.018, 2.12, 12.08], [0.684, 6.24, 7.822], [6.257, 9.128, 12.317], [0.181, 1.954, 5.6], [3.672, 9.9, 7.904], [7.631, 7.021, 13.04], [10.15, 7.222, 5.624], [4.389, 3.871, 9.527], [7.643, 7.976, 5.701], [10.249, 6.533, 9.162], [6.54, 6.491, 7.5], [8.519, 3.264, 5.332], [4.563, 10.425, 10.302], [1.102, 9.211, 12.221], [5.299, 6.483, 8.511], [2.772, 0.63, 7.302], [4.11, 2.906, 13.384], [7.623, 8.638, 13.046], [7.267, 3.893, 7.554], [9.726, 9.904, 8.773], [2.671, 2.848, 12.59], [4.418, 3.445, 8.003], [9.18, 8.419, 6.128], [9.658, 9.838, 5.452], [4.358, 3.107, 6.433], [4.987, 6.878, 5.421], [2.139, 1.494, 8.53], [1.126, 5.384, 11.798], [1.559, 10.446, 6.46], [3.691, 8.436, 12.384], [0.732, 6.16, 6.192], [6.57, 6.749, 5.911], [5.11, 7.99, 9.17], [3.713, 6.039, 6.084], [9.44, 8.628, 7.747], [3.912, 6.239, 7.688], [4.999, 2.718, 10.442], [4.061, 9.239, 9.356], [4.874, 6.133, 15.224], [8.556, 4.02, 8.509], [9.779, 0.637, 7.696], [4.492, 0.454, 13.118], [10.505, 5.005, 12.881], [2.232, 6.563, 5.691], [0.423, 2.468, 10.258], [5.196, 5.308, 9.657], [8.978, 9.298, 12.449], [8.425, 2.951, 9.71], [10.351, 8.979, 13.269], [7.074, 5.351, 5.261], [8.817, 5.601, 8.832], [2.376, 4.353, 12.031], [9.993, 3.36, 6.023], [0.478, 5.656, 10.358], [2.761, 1.828, 11.225], [3.708, 4.437, 5.736], [9.357, 0.313, 10.057], [3.584, 1.677, 6.344], [2.034, 6.766, 12.11], [7.146, 3.866, 5.929], [2.714, 3.852, 9.626], [2.661, 8.612, 10.032], [10.268, 8.114, 9.75], [2.252, 8.323, 11.554], [5.812, 2.971, 5.699], [4.203, 2.924, 17.665], [0.966, 6.674, 21.344], [7.97, 6.673, 21.337], [4.469, 0.055, 19.867], [6.218, 2.719, 20.967], [7.969, 0.056, 19.868], [6.219, 4.19, 19.575], [9.721, 6.718, 19.382], [9.718, 2.719, 20.974], [8.012, 6.784, 15.802], [8.009, 8.853, 16.321], [8.197, 10.51, 17.526], [1.196, 9.164, 16.089], [6.22, 6.717, 19.382], [9.719, 4.19, 19.583], [3.976, 4.414, 16.123], [2.913, 8.102, 17.17], [4.172, 5.722, 17.684], [8.971, 5.834, 13.951], [7.969, 5.304, 19.864], [7.965, 3.867, 21.395], [2.776, 10.488, 15.928], [0.969, 5.306, 19.87], [5.999, 2.164, 17.231], [0.866, 2.734, 17.237], [9.804, 2.238, 15.307], [0.928, 3.51, 15.113], [2.64, 1.568, 17.246], [2.461, 5.175, 14.836], [6.628, 2.009, 13.138], [2.715, 1.47, 19.385], [2.718, 9.443, 19.583], [9.706, 1.558, 17.223], [0.85, 0.164, 17.635], [2.125, 7.978, 14.789], [0.967, 0.057, 19.87], [6.22, 1.467, 19.384], [6.311, 6.144, 16.923], [2.715, 6.721, 19.386], [5.405, 1.52, 15.421], [4.469, 5.305, 19.866], [1.431, 2.465, 13.5], [4.47, 6.672, 21.34], [8.158, 3.894, 14.091], [9.718, 9.441, 19.578], [4.47, 3.864, 21.393], [4.6, 0.302, 17.725], [6.22, 9.439, 19.578], [4.336, 9.236, 16.452], [6.153, 8.262, 16.944], [5.976, 4.149, 16.403], [0.968, 1.424, 21.345], [10.075, 5.047, 15.618], [9.796, 6.233, 17.2], [2.718, 2.718, 20.97], [8.006, 5.441, 17.832], [7.967, 9.115, 21.395], [0.966, 9.116, 21.396], [1.203, 5.849, 17.722], [4.753, 8.731, 14.529], [3.355, 6.8, 14.044], [2.717, 7.969, 20.971], [4.469, 9.114, 21.394], [0.969, 3.867, 21.397], [10.16, 7.478, 13.836], [7.969, 1.424, 21.344], [7.553, 9.332, 14.55], [4.468, 1.422, 21.339], [2.719, 4.191, 19.581], [9.718, 1.47, 19.388], [6.219, 7.967, 20.967], [9.718, 7.968, 20.968], [4.379, 1.362, 10.721], [2.676, 6.663, 17.834], [2.751, 2.831, 15.701], [7.977, 2.647, 16.862], [10.594, 9.89, 14.617], [7.964, 2.694, 13.004], [8.495, 3.11, 15.386], [9.965, 8.2, 16.825]]}, "run_times": ["melt and quench of 2 cells with the learned potential PET-MAD, 64 runs (152 atoms): 2,042 to 4,110 s each on 4 vCPUs (AMD EPYC, Intel Xeon).", "r²SCAN relaxation, 128 runs (152 atoms): 95 to 919 s each on 16 vCPUs (AMD EPYC, Intel Xeon).", "HSE06 single point, 4 runs (152 atoms): 384 to 696 s each on 16 vCPUs (AMD EPYC, Intel Xeon)."]}